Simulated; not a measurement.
{"formula": "SrLa3Zn4", "space_group": "P4/mmm", "property": "plasma frequency and Fermi velocity", "method": {"name": "r²SCAN", "program": "The DFT code and BoltzTraP2 26.3.1", "known_error": "In our tests on 28 metals, its plasma frequencies missed the measured ones by 13% in the median and were mostly too high, most of all in the magnets Fe and FeSn, at 1.7 and 2.6 times the measured."}, "notes": ["BoltzTraP2 interpolated the bands from 245 irreducible k-points. The sums over the Fermi surface are at 300 K, without spin–orbit coupling. The plasma frequency is Drude's, unscreened. All electrons are taken to have one mean free path λ, which isn't calculated. Correlations that make electrons heavier are left out.", "These are the figures of the magnetic order that is given, and can change much with that order."], "caution": "The crystal's structure or ground state is in some doubt; see the notes after the results.", "values": {"plasma_frequency_eV": 3.46, "rms_fermi_velocity_1e5_m_per_s": 4.21, "resistivity_times_mean_free_path_1e-16_ohm_m2": 18.8, "lowest_plasma_frequency_eV": 3.29, "highest_plasma_frequency_eV": 3.55, "resistivity_times_mean_free_path_along_best_axis_1e-16_ohm_m2": 18.3, "resistivity_times_mean_free_path_along_worst_axis_1e-16_ohm_m2": 20.0, "spin_polarisation_of_current_percent": -1}, "structure": {"cell": {"a": 5.359, "c": 7.541}, "sites": [["Sr", "1a", 0, 0, 0], ["La", "1b", 0, 0, 0.5], ["La", "1c", 0.5, 0.5, 0], ["La", "1d", 0.5, 0.5, 0.5], ["Zn", "4i", 0, 0.5, 0.2581]], "relaxed_in": "r²SCAN", "starting_structure": "a calculated one from the Alexandria database"}, "ground_state": {"method": "r²SCAN", "program": "dft", "energy_above_hull_meV_per_atom": 30, "magnetic_order": "ferromagnetic", "kind_of_order_is_decided_in_this_method": false}, "notes_on_the_results": {"notes": ["The plasma frequency is 3.55 eV in the ab plane and 3.29 along c, with a root mean square of 3.46.", "The resistivity times λ is 18.3 × 10⁻¹⁶ Ω m² in the ab plane and 20.0 along c, with a harmonic mean of 18.8.", "The mean plasma frequency is 2.43 eV for the majority spin and 2.47 eV for the minority spin, which add in squares. In these sums the two spins have 0.33 and 0.37 states per eV and atom, with root-mean-square velocities of 4.30 and 4.12 × 10⁵ m/s. With one relaxation time, the current's spin polarisation is 1%, in favour of the minority spin.", "The remaining notes are on the crystal's structure and ground state.", "The magnetic order is undecided, since a rougher run with opposed spins, which are slight within the atomic spheres, ended near or below parallel spins and wasn't followed up. DFT often gives a metal weak moments that the real one lacks, so this one's may not be real."]}, "run_times": {"this_property": ["r²SCAN single point with band energies, 5 runs (8 atoms, 392 k-points, spin-polarised): from 18 s (bands at 48 k-points) to 33 s (bands at 320 k-points) on 16 vCPUs (AMD EPYC), summing to 2.0 min.", "BoltzTraP2, band interpolation and Boltzmann transport, 3 runs (8 atoms): from 4 s (13 bands, 48 irreducible k-points) to 7 s (15 bands, 245 irreducible k-points) on 4 vCPUs (Intel Xeon), summing to 16 s.", "Together these used 33 vCPU-minutes."]}}